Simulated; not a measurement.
{"property": "migration barrier, by several methods", "host": "HfO2", "host_structure": "monoclinic", "defect": "interstitial Li", "charge": 1, "unpaired_electrons": 0, "definition": "The highest point of the lowest path that was found on which the guest can travel without end in at least one direction, counted from the defect's lowest form (a form is a relaxed local minimum), at a fixed charge and spin. As for diffusion in equilibrium, the path needn't pass through that form, though a guest that starts there has to get out of it first. The guest may take a host atom's site while that atom stays beside it (within 3.3 Å for the lowest form, unless the path has a lower one, and about 4.7 Å on the way, or 0.3 Å more in the larger cell). It leaves out the energy to form the defect, and any trapping at others. That path is r²SCAN's, for travel within the (1 0 0) plane. Only this charge was tried. It needn't be the stable one at a given Fermi level.", "in_every_method": "The structures are r²SCAN's, in fixed supercells on the host's r²SCAN lattice, and the other methods' values are at those. A method shares the doubts of those that it builds on. There is no zero-point, thermal or spin–orbit term, and the two functionals have no added dispersion term. The values are for supercells with no spin polarisation, and a state with opposite moments on two parts of the defect can be lower. A charged cell has a uniform background, and no correction, which would nearly cancel in a barrier.", "check_against_measurements": "The only measured barriers of interstitials in oxides were of H, Li and He in TiO₂, SnO₂ and In₂O₃. The methods agreed far better with each other than with those. The search can miss a lower form or path, which no later method would mend, and a measured barrier can include trapping or be along a harder direction.", "methods": [{"method": "r²SCAN", "program": "dft", "how": "Plane-wave PAW DFT, on the host's r²SCAN lattice, with the supercell fixed and all atoms free. Forms were relaxed from many starts and joined by climbing-image elastic bands, in r²SCAN at 420 eV, in 96 sites with one mean-value k-point. The search then went on from its low forms and hops in 240 sites with the Γ point. In all it took 73 relaxations and 35 bands in r²SCAN. r²SCAN's barrier is from single points on the deciding structures, at 520 eV with one mean-value k-point. Those runs were made earlier, and aren't among the times below.", "known_error": "It missed 5 measured barriers in oxides by 0.42 eV on average (at worst 1.16 too low).", "barrier_eV": 1.21}, {"method": "HSE06", "program": "dft", "how": "r²SCAN's value, plus the change from r²SCAN to HSE06 in self-consistent single points, in 96 sites at 520 eV with one mean-value k-point.", "known_error": "It missed 5 measured barriers in oxides by 0.44 eV on average (at worst 1.17 too low).", "barrier_eV": 1.21}, {"method": "RPA+ on r²SCAN's orbitals", "program": "dft", "how": "r²SCAN's value, plus the change from r²SCAN to exact exchange with random-phase correlation and a local short-range correction, evaluated once on r²SCAN's orbitals. That is for the whole cell of 96 sites at 500 eV, without the cores' correlation, at the one k-point (½, ½, 0).", "known_error": "It missed 5 measured barriers in oxides by 0.47 eV on average (at worst 1.16 too low). Another k-point moved its change by up to 0.24 eV in a test with a small gap, and by 0.03 or less in four others.", "barrier_eV": 1.29, "each_run_with_its_scf": ["86.4 minutes on 60 vCPUs, with 38 GiB", "84.0 minutes on 60 vCPUs, with 38 GiB"]}, {"method": "RPA+ on HSE06's orbitals", "program": "dft", "how": "HSE06's value, plus the change from HSE06 to exact exchange with random-phase correlation and a local short-range correction, evaluated once on HSE06's orbitals. That is for the whole cell of 96 sites at 500 eV, without the cores' correlation, at the one k-point (½, ½, 0).", "known_error": "It missed 5 measured barriers in oxides by 0.47 eV on average (at worst 1.16 too low). Other k-points moved its change by up to 0.05 eV in five hops in Si and Ge.", "barrier_eV": 1.29, "each_run_with_its_scf": ["76.9 minutes on 60 vCPUs, with 62 GiB", "70.3 minutes on 60 vCPUs, with 62 GiB"]}, {"method": "CCSD(T) embedded in RPA+", "program": "dft", "how": "The value in RPA+ on HSE06's orbitals, plus the change when coupled cluster with singles, doubles and perturbative triples replaces it for 50 electrons on and around 1 Li and 6 O, in the same cell and at the same k-point. It keeps about 8 to 11 virtual natural orbitals for each occupied one, with an MP2 correction for more. The rest of the crystal stays in RPA+.", "known_error": "It missed 5 measured barriers in oxides by 0.46 eV on average (at worst 1.13 too low). A larger region or more virtual orbitals moved it by up to 0.03 eV in five simple closed-shell hops.", "barrier_eV": 1.3, "each_run_with_its_scf_and_rpa": ["131.3 minutes on 60 vCPUs, with 62 GiB", "68.5 minutes on 60 vCPUs, with 62 GiB"]}], "warnings_in_those_runs": {"correlation_precision": "With these settings, the correlated method runs partly below double precision."}, "structures": {"about": "r²SCAN's places in the smaller cell, in Å, of the atoms near the change, at the minimum and then at the saddle, where like atoms are paired by nearness. The saddle needn't lie beside the minimum, so the arrows needn't show a single hop, and an atom's periodic image may be nearer to the guest than the place that is shown. A star marks CCSD(T)'s region.", "unit_cell_ang": [[5.114, 0.0, 0.0], [0.0, 5.182, 0.0], [-0.871, 0.0, 5.223]], "supercell_ang": [[-1.741, 0.0, 10.446], [9.357, 0.0, 5.223], [-0.871, 10.363, 5.223]], "atoms": ["Li* 0.00 0.00 0.00 → -0.25 -1.14 0.66", "O* 0.43 -0.56 1.98 → 0.49 -0.55 2.05", "O* -1.82 -0.93 0.36 → -1.92 -0.91 0.37", "O* 0.92 -1.44 -0.59 → 0.91 -1.50 -0.61", "O* 0.35 1.06 -1.50 → 0.33 1.09 -1.52", "O* -0.07 -3.19 1.04 → -0.11 -3.06 1.04", "O* -0.09 1.89 1.02 → -0.11 2.02 1.07", "Hf -0.82 -2.59 -0.86 → -0.85 -2.67 -0.99", "Hf 1.65 -2.11 1.33 → 1.78 -2.17 1.36", "Hf -1.39 0.53 1.91 → -1.35 0.62 1.87", "Hf 2.21 0.04 -1.36 → 2.08 0.04 -1.29", "O -2.43 1.53 0.18 → -2.42 1.56 0.16", "O -1.46 -1.08 -2.24 → -1.47 -1.11 -2.26", "Hf -0.85 2.66 -0.84 → -0.83 2.64 -0.85", "O 2.73 1.51 0.11 → 2.72 1.51 0.13", "O -2.36 -1.05 3.00 → -2.34 -1.03 2.98"]}, "run_times": ["r²SCAN single point, in the DFT code, 2 runs (97 atoms): 14 to 15 s each on 16 vCPUs (AMD EPYC).", "HSE06 single point, in the DFT code, 2 runs (97 atoms): 74 s each on 16 vCPUs (AMD EPYC).", "RPA+ single point on r²SCAN's orbitals, in the DFT code, 2 runs (97 atoms): 5,041 to 5,186 s each on 60 vCPUs (Intel Xeon).", "RPA+ single point on HSE06's orbitals, in the DFT code, 2 runs (97 atoms): 4,217 to 4,616 s each on 60 vCPUs (Intel Xeon).", "CCSD(T) within RPA+ single point on HSE06's orbitals, in the DFT code, 2 runs (97 atoms): 4,107 to 7,880 s each on 60 vCPUs (AMD EPYC, Intel Xeon)."]}